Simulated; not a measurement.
{"formula": "Sr3Ir2Sn2", "space_group": "Pbcm", "property": "Mössbauer parameters", "of": {"nucleus": "193Ir"}, "method": {"name": "r²SCAN", "program": "dft", "known_error": "These runs use's own PAW data, which differ from the ground state's."}, "notes": ["Spin–orbit coupling is left out, which can move the gradients at and beside Ir and Sn. In our tests it moved some heavy elements' by next to nothing, and Bi's in Bi₂Se₃ by over half.", "Where the asymmetry is near 1, the signs and Vzz's axis say little.", "The line was fitted to shifts from −2.26 to +0.26 mm/s, so one outside that range may be further off."], "structure": {"cell": {"a": 6.221, "b": 8.443, "c": 14.379}, "sites": [["Sr", "4d", 0.1291, 0.2374, 0.25], ["Sr", "8e", 0.3514, 0.6048, 0.5942], ["Ir", "8e", 0.1325, 0.5304, 0.0905], ["Sn", "4c", 0.1129, 0.25, 0], ["Sn", "4d", 0.348, 0.586, 0.25]], "relaxed_in": "r²SCAN", "starting_structure": "a calculated one from the Alexandria database"}, "values": {"sites": {"Ir": {"isomer_shift_mm_per_s": 0.31, "quadrupole_splitting_mm_per_s": 4.64, "Vzz_1e21_V_per_m2": 26.2, "asymmetry": 0.98}}}, "ground_state": {"method": "r²SCAN", "program": "dft", "energy_above_hull_meV_per_atom": 14, "magnetic_order": "none"}, "notes_on_the_results": {"notes": ["The parameters are for atoms at rest. Velocities are for the γ ray of 73 keV. The splitting has the sign of eQVzz, for the ground level's tabulated quadrupole moment Q of +751 mb (Stone, IAEA, INDC(NDS)-0833, 2021).", "At Ir the asymmetry is so near 1 that the quadrupole splitting and Vzz have no sign.", "By Löwdin's projections in the DFT code, Ir's d orbitals hold 8.27 electrons, and dxy + dx²−y² − (dxz + dyz)/2 − dz² is −0.29, with z along the axis of Vzz. These counts move charge from anions to cations, so they compare only between sites with like neighbours, and to about 0.03 electron. A positive imbalance makes Vzz more positive, but uneven p orbitals, which aren't counted, often outweigh it.", "The isomer shift is against Ir metal, from the density at the nucleus by a straight line that is fitted to the measured shifts of 7 sites. So few sites make the known error itself unsure, and five of them are complex ions, which we calculated in salts of our own choice."]}, "run_times": {"this_property": ["r²SCAN single point with electric field gradients (28 atoms, 126 k-points): 2.6 min on 4 vCPUs (Intel Xeon).", "r²SCAN single point with electric field gradients on a coarser k-mesh as a check (28 atoms, 105 k-points): 2.0 min on 4 vCPUs (Intel Xeon).", "r²SCAN single point (28 atoms, 120 k-points): 62 s on 16 vCPUs (Intel Xeon).", "Together these used 35 vCPU-minutes."]}}